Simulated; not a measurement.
{"material": "amorphous Si₀.₅Sm₀.₅O₁.₂₇N₀.₃₂ on GaN", "family": "amorphous insulators on GaN and silicon carbide", "design": {"channel": "GaN", "host": "Sm", "guest": "Si", "share": 0.5, "nitrogen": 0.2}, "what": "one cell of amorphous Si₀.₅Sm₀.₅O₁.₂₇N₀.₃₂", "formula": "Sm21N13O54Si21", "method": "Quenched from the melt with the learned potential PET-MAD, which also gave the vibrations, and relaxed with its cell in r²SCAN (our DFT code). The gap with vibrations is from one snapshot, so its difference from the gap at rest is noisy. A gap is at Γ. It passes over one filled level for every 20 anions, and up to as many empty ones that are spread over fewer than ten atoms. The optical permittivity is from r²SCAN in VASP.", "check_against_measurements": {"summary": "Barriers for holes were compared with 18 photoemission values from three groups, mostly of simple oxides on GaN. A change of insulator within one group's values was 0.63 eV off, against 1.03 eV for predicting no change, but among the metal oxides alone it was hardly better than predicting no change. Barriers for electrons failed the same check (1.6 eV off, no better than no change), and oxynitrides, the interface's own dipole and the other properties are unchecked.", "properties": {"barrier for holes": {"bar": "missed, with an error in a change of 0.63 eV, where 0.5 was allowed and predicting no change gives 1.03", "least_change_taken_as_resolved": "0.65 eV"}}, "failed": {"barrier for electrons": "an error in a change of 1.63 eV, against a bar of 0.50 and 1.60 for predicting no change"}}, "known_limit": "Against 12 measured cases on GaN and SiC, ten of this method's conduction edges were within about 0.8 eV, as often high as low. MgO's was about 3 eV too low, and that of an oxide of Al and Ti 1.5 eV too high. So a change in the barrier for electrons between insulators was no better than predicting none. Where our DFT code holds a lanthanide's 4f shell in the core, it uses pslibrary's PAW files with an added f projector. That projector was set by agreement with VASP, so a repeat in VASP isn't wholly independent.", "caveats": ["The learned potential treated Sm as Y. DFT has Sm with its 4f shell in the core, so the edges leave out any 4f levels.", "By our own rule, a cell is partly crystallised if its cations' strongest Bragg peak is over half a perfect crystal's. Glassy ones have 0.15 to 0.4 of it, and some lie between.", "The hybrid's gaps of these glasses can miss those of real films by about 2 eV either way. Silica's is 9.9 eV against a measured 8.9 (Afanas'ev and Stesmans, 2000), and MgO's barriers on GaN are 2.3 eV for holes and 0.1 for electrons, against a measured 1.2 and 2.8 (Supardan and colleagues, 2019)."], "quench_ps": 13.8, "partly_crystallised": false, "density_g_cm3": 5.0, "optical_permittivity_zz": 3.372, "gap_ev": {"r2scan": 3.45, "hse06": 4.344, "dielectric_dependent_pbe0": 5.455, "dielectric_dependent_pbe0_with_vibrations": 5.209}, "cations": {"Si": {"anions_around": 4.0, "median_bond_angstrom": 1.658}, "Sm": {"anions_around": 6.619, "median_bond_angstrom": 2.419}}, "largest_force_left_ev_angstrom": 0.048, "structure_from_learned_potential": {"lattice_angstrom": [[11.484, 0.0, 0.0], [0.0, 11.484, 0.0], [0.0, 0.0, 11.484]], "sites_fractional": [["Si", 0.7164, 0.0683, 0.8028], ["N", 0.2622, 0.3554, 0.5066], ["N", 0.4759, 0.3593, 0.087], ["Si", 0.3529, 0.0031, 0.3698], ["O", 0.6897, 0.541, 0.0945], ["N", 0.071, 0.6146, 0.1359], ["O", 0.5131, 0.4824, 0.5909], ["O", 0.0034, 0.8336, 0.1874], ["O", 0.6721, 0.0921, 0.9345], ["O", 0.8282, 0.9906, 0.5585], ["Sm", 0.7678, 0.8002, 0.6574], ["O", 0.8742, 0.649, 0.2564], ["O", 0.7929, 0.175, 0.7502], ["N", 0.7904, 0.9397, 0.8093], ["O", 0.4552, 0.1568, 0.9616], ["Si", 0.0796, 0.7534, 0.5468], ["Sm", 0.1905, 0.816, 0.2169], ["O", 0.5231, 0.8898, 0.8779], ["Si", 0.2757, 0.8144, 0.5274], ["Sm", 0.3336, 0.3167, 0.2781], ["O", 0.2249, 0.4514, 0.7554], ["Si", 0.6054, 0.4016, 0.5195], ["Si", 0.9216, 0.9596, 0.879], ["Sm", 0.2186, 0.7923, 0.8261], ["Sm", 0.1502, 0.076, 0.7061], ["O", 0.9171, 0.4207, 0.5273], ["O", 0.0617, 0.2487, 0.7004], ["O", 0.0987, 0.3421, 0.9376], ["Sm", 0.8835, 0.0069, 0.196], ["Sm", 0.9367, 0.2636, 0.8373], ["O", 0.2199, 0.7558, 0.0302], ["O", 0.2161, 0.9927, 0.3203], ["O", 0.2971, 0.6749, 0.2684], ["Si", 0.4289, 0.625, 0.2704], ["Si", 0.9481, 0.7055, 0.1543], ["O", 0.3908, 0.6967, 0.8371], ["Sm", 0.0934, 0.4099, 0.6115], ["O", 0.5281, 0.2357, 0.2748], ["N", 0.0741, 0.6104, 0.5576], ["O", 0.0673, 0.5144, 0.3486], ["Sm", 0.2452, 0.5597, 0.4294], ["Si", 0.2911, 0.21, 0.5311], ["O", 0.6613, 0.7805, 0.1494], ["O", 0.8703, 0.4352, 0.7564], ["Si", 0.5224, 0.1747, 0.4033], ["Si", 0.6204, 0.664, 0.0857], ["Sm", 0.4351, 0.0518, 0.8043], ["Sm", 0.7297, 0.5158, 0.8864], ["O", 1.0, 0.8419, 0.8522], ["Si", 0.9493, 0.7087, 0.8898], ["N", 0.17, 0.8403, 0.632], ["O", 0.6103, 0.0653, 0.4201], ["Sm", 0.1066, 0.2504, 0.1148], ["Sm", 0.549, 0.6622, 0.5274], ["Si", 0.3881, 0.2677, 0.017], ["O", 0.5868, 0.7389, 0.7114], ["Si", 0.8557, 0.3197, 0.1069], ["O", 0.8382, 0.6771, 0.811], ["O", 0.1718, 0.7783, 0.4257], ["O", 0.9602, 0.3979, 0.1707], ["O", 0.0032, 0.0699, 0.8464], ["O", 0.2435, 0.5239, 0.9817], ["N", 0.3323, 0.178, 0.6709], ["O", 0.9489, 0.8079, 0.5072], ["O", 0.6083, 0.0656, 0.7085], ["N", 0.6024, 0.6789, 0.9408], ["O", 0.6909, 0.0133, 0.1604], ["N", 0.553, 0.267, 0.5108], ["O", 0.5536, 0.4454, 0.8345], ["O", 0.3557, 0.9233, 0.4897], ["O", 0.1826, 0.4101, 0.1866], ["Sm", 0.4468, 0.5233, 0.9621], ["N", 0.9884, 0.0289, 0.3779], ["O", 0.516, 0.7106, 0.3411], ["Sm", 0.9076, 0.5942, 0.4342], ["Sm", 0.6213, 0.8816, 0.3242], ["O", 0.4368, 0.9529, 0.2731], ["O", 0.1699, 0.1219, 0.5089], ["O", 0.8885, 0.7126, 0.0235], ["Sm", 0.598, 0.4309, 0.2317], ["O", 0.2888, 0.2144, 0.1023], ["O", 0.83, 0.3667, 0.9773], ["O", 0.671, 0.7976, 0.4965], ["O", 0.1348, 0.2016, 0.2956], ["O", 0.9215, 0.1911, 0.0994], ["O", 0.6577, 0.4765, 0.4121], ["O", 0.7151, 0.3671, 0.6089], ["Si", 0.0676, 0.487, 0.2123], ["Si", 0.1493, 0.6326, 0.01], ["O", 0.3516, 0.696, 0.5387], ["N", 0.0752, 0.6367, 0.8857], ["Sm", 0.6916, 0.9, 0.9959], ["N", 0.4148, 0.4896, 0.3232], ["Si", 0.2064, 0.4166, 0.8896], ["O", 0.8831, 0.9562, 0.0148], ["Si", 0.8234, 0.4586, 0.6262], ["Si", 0.896, 0.9384, 0.4472], ["Sm", 0.6077, 0.1721, 0.0989], ["Si", 0.5223, 0.7524, 0.8373], ["N", 0.3733, 0.1455, 0.4136], ["O", 0.2647, 0.9739, 0.8221], ["O", 0.4879, 0.6224, 0.1365], ["O", 0.782, 0.5913, 0.5942], ["Si", 0.1177, 0.0898, 0.3777], ["O", 0.7368, 0.3011, 0.178], ["O", 0.3298, 0.3395, 0.903], ["Sm", 0.4036, 0.3678, 0.6991], ["Sm", 0.7128, 0.1523, 0.5709], ["O", 0.8127, 0.9025, 0.3394]]}, "structure_after_r2scan": {"lattice_angstrom": [[11.779, 0.07, -0.035], [0.07, 11.503, -0.075], [-0.035, -0.075, 11.75]], "sites_fractional": [["Si", 0.7155, 0.0671, 0.8052], ["N", 0.2649, 0.3558, 0.5059], ["N", 0.4683, 0.3568, 0.0941], ["Si", 0.3532, 0.0048, 0.3704], ["O", 0.684, 0.5377, 0.09], ["N", 0.0686, 0.6142, 0.1338], ["O", 0.5198, 0.4826, 0.5978], ["O", 0.0021, 0.8338, 0.1856], ["O", 0.6669, 0.0875, 0.9326], ["O", 0.8367, 0.9916, 0.5573], ["Sm", 0.7698, 0.7994, 0.6602], ["O", 0.8751, 0.651, 0.2502], ["O", 0.7852, 0.1774, 0.7585], ["N", 0.7951, 0.943, 0.8099], ["O", 0.4548, 0.1578, 0.963], ["Si", 0.0813, 0.7585, 0.5415], ["Sm", 0.1914, 0.8204, 0.2117], ["O", 0.5259, 0.8872, 0.8781], ["Si", 0.2722, 0.8182, 0.524], ["Sm", 0.3362, 0.316, 0.2757], ["O", 0.2262, 0.4497, 0.7602], ["Si", 0.6071, 0.4018, 0.5242], ["Si", 0.9227, 0.9593, 0.8785], ["Sm", 0.2177, 0.7823, 0.8187], ["Sm", 0.1496, 0.07, 0.6999], ["O", 0.9168, 0.4233, 0.5278], ["O", 0.0586, 0.2469, 0.6992], ["O", 0.1034, 0.3398, 0.9344], ["Sm", 0.8863, 0.0109, 0.1958], ["Sm", 0.9371, 0.2624, 0.8398], ["O", 0.2138, 0.751, 0.0259], ["O", 0.2192, 0.9961, 0.3223], ["O", 0.3002, 0.6779, 0.265], ["Si", 0.4288, 0.6276, 0.2717], ["Si", 0.9487, 0.706, 0.1523], ["O", 0.3946, 0.6965, 0.8348], ["Sm", 0.0954, 0.4094, 0.6115], ["O", 0.5322, 0.2367, 0.282], ["N", 0.0734, 0.6166, 0.5577], ["O", 0.0627, 0.5181, 0.3448], ["Sm", 0.2429, 0.5606, 0.4259], ["Si", 0.2925, 0.2099, 0.529], ["O", 0.6607, 0.7747, 0.1507], ["O", 0.8695, 0.4337, 0.7525], ["Si", 0.5223, 0.1768, 0.4076], ["Si", 0.6169, 0.6615, 0.0861], ["Sm", 0.4369, 0.05, 0.8039], ["Sm", 0.7261, 0.5143, 0.8836], ["O", 0.9961, 0.838, 0.8523], ["Si", 0.9468, 0.7076, 0.8925], ["N", 0.168, 0.8478, 0.6239], ["O", 0.6078, 0.0664, 0.4223], ["Sm", 0.1057, 0.2479, 0.1122], ["Sm", 0.5456, 0.6633, 0.5284], ["Si", 0.3859, 0.266, 0.0193], ["O", 0.5892, 0.7358, 0.7174], ["Si", 0.8561, 0.3241, 0.1048], ["O", 0.8356, 0.6778, 0.818], ["O", 0.1726, 0.7777, 0.4239], ["O", 0.9588, 0.4001, 0.17], ["O", 0.004, 0.0655, 0.8445], ["O", 0.2379, 0.5226, 0.9816], ["N", 0.3315, 0.1751, 0.6656], ["O", 0.9542, 0.811, 0.5001], ["O", 0.6136, 0.0579, 0.7086], ["N", 0.5969, 0.6784, 0.9448], ["O", 0.6944, 0.009, 0.1601], ["N", 0.5526, 0.2694, 0.5137], ["O", 0.5483, 0.4403, 0.8382], ["O", 0.3522, 0.9235, 0.4859], ["O", 0.1778, 0.4118, 0.1882], ["Sm", 0.4421, 0.5226, 0.9672], ["N", 0.9948, 0.028, 0.3813], ["O", 0.5132, 0.7124, 0.3416], ["Sm", 0.9053, 0.6006, 0.4338], ["Sm", 0.6235, 0.8821, 0.3237], ["O", 0.4349, 0.9538, 0.2757], ["O", 0.1732, 0.1269, 0.5039], ["O", 0.8893, 0.7165, 0.0243], ["Sm", 0.599, 0.4341, 0.2366], ["O", 0.2896, 0.211, 0.0999], ["O", 0.8315, 0.3735, 0.9794], ["O", 0.674, 0.7956, 0.4965], ["O", 0.1317, 0.1986, 0.2933], ["O", 0.9193, 0.1957, 0.0908], ["O", 0.6543, 0.4778, 0.4197], ["O", 0.719, 0.368, 0.606], ["Si", 0.0638, 0.4888, 0.2112], ["Si", 0.1427, 0.6296, 0.0088], ["O", 0.3476, 0.701, 0.5409], ["N", 0.0678, 0.631, 0.8885], ["Sm", 0.6975, 0.892, 0.9946], ["N", 0.4155, 0.4937, 0.3253], ["Si", 0.2076, 0.4139, 0.8906], ["O", 0.8874, 0.9597, 0.0117], ["Si", 0.825, 0.4586, 0.6251], ["Si", 0.902, 0.9412, 0.4464], ["Sm", 0.6079, 0.1713, 0.0994], ["Si", 0.5232, 0.7502, 0.8392], ["N", 0.3767, 0.1459, 0.4154], ["O", 0.2667, 0.9676, 0.8184], ["O", 0.4906, 0.6209, 0.1422], ["O", 0.7833, 0.5914, 0.5986], ["Si", 0.1194, 0.0909, 0.3774], ["O", 0.7409, 0.3029, 0.1747], ["O", 0.3289, 0.3377, 0.9077], ["Sm", 0.4057, 0.3665, 0.6991], ["Sm", 0.7157, 0.1514, 0.5737], ["O", 0.8168, 0.908, 0.3428]]}, "run_times": ["r²SCAN and HSE06 on the channel's crystal in our DFT code (4 atoms): 11 s on 16 vCPUs (Intel Xeon).", "melt, quench and vibrations of the glass with PET-MAD, 6 runs (109 atoms): 1,698 to 2,359 s each on 4 vCPUs (AMD EPYC).", "r²SCAN relaxation of the glass in our DFT code, 6 runs (109 atoms): 157 to 579 s each on 16 vCPUs (AMD EPYC, Intel Xeon).", "levels of the glass in our DFT code, once with HSE06 and twice with dielectric-dependent PBE0, 6 runs (109 atoms): 177 to 545 s each on 16 vCPUs (AMD EPYC, Intel Xeon).", "melt and quench of the insulator on the channel with PET-MAD, 10 runs (290 atoms): 582 to 1,493 s each on 16 vCPUs (AMD EPYC, Intel Xeon).", "r²SCAN relaxation of the stack in our DFT code, 10 runs (380 atoms): 425 to 920 s each on 16 vCPUs (AMD EPYC, Intel Xeon)."]}